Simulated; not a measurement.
{"material": "amorphous Mg₂Sc₂O₅ on monolayer WS₂", "family": "amorphous insulators on monolayer channels", "design": {"channel": "WS2", "host": "Mg", "guest": "Sc", "share": 0.5, "nitrogen": 0}, "what": "one cell of amorphous Mg₂Sc₂O₅", "formula": "Mg26Sc26O65", "method": "Quenched from the melt with the learned potential PET-MAD, which also gave the vibrations, and relaxed with its cell in r²SCAN (our DFT code). The gap with vibrations is from one snapshot, so its difference from the gap at rest is noisy. A gap is at Γ. It passes over one filled level for every 20 anions, and up to as many empty ones that are spread over fewer than ten atoms. The optical permittivity is from r²SCAN in VASP.", "check_against_measurements": {"summary": "This method failed its check, against 20 barriers for holes by photoemission on MoS₂ and WS₂ of one or more layers. A change of insulator was 1.31 eV off (root mean square), where 0.5 was allowed and predicting no change gives 1.28. The values were 1.0 eV off, and the worst, one each of TiO₂ and ZnO, 2.5 eV. Three changes of channel on silica were 0.95 eV off, against 0.57. Six conduction edges by internal photoemission were from 0.4 eV too low to 1.4 eV too high. These figures are from before hydrogen was tethered to the anions in the melt. The channel's gap, which the barrier for electrons subtracts, is unchecked, as are the density, the permittivity and the bonds.", "properties": {}}, "caveats": ["By our own rule, a cell is partly crystallised if its cations' strongest Bragg peak is over half a perfect crystal's. Glassy ones have 0.15 to 0.4 of it, and some lie between.", "The hybrid's gaps of these glasses can miss those of real films by about 2 eV either way. Silica's is 9.9 eV against a measured 8.9 (Afanas'ev and Stesmans, 2000)."], "quench_ps": 14.4, "partly_crystallised": false, "density_g_cm3": 3.315, "optical_permittivity_zz": 3.525, "gap_ev": {"r2scan": 4.179, "hse06": 5.199, "dielectric_dependent_pbe0": 6.251, "dielectric_dependent_pbe0_with_vibrations": 5.926}, "cations": {"Mg": {"anions_around": 4.692, "median_bond_angstrom": 2.041}, "Sc": {"anions_around": 5.808, "median_bond_angstrom": 2.096}}, "largest_force_left_ev_angstrom": 0.03, "structure_from_learned_potential": {"lattice_angstrom": [[11.264, 0.0, 0.0], [0.0, 11.264, 0.0], [0.0, 0.0, 11.264]], "sites_fractional": [["Mg", 0.9491, 0.9534, 0.1814], ["O", 0.7537, 0.9009, 0.7383], ["Mg", 0.5962, 0.9556, 0.8348], ["O", 0.166, 0.3859, 0.0745], ["O", 0.3069, 0.2235, 0.8503], ["O", 0.4533, 0.8655, 0.4914], ["O", 0.9242, 0.2791, 0.0514], ["Mg", 0.6171, 0.422, 0.3227], ["O", 0.8592, 0.4216, 0.581], ["Mg", 0.8245, 0.2584, 0.9035], ["O", 0.6984, 0.2711, 0.2431], ["Sc", 0.6694, 0.1279, 0.333], ["O", 0.8103, 0.2011, 0.7228], ["O", 0.2356, 0.8793, 0.6635], ["Sc", 0.7287, 0.0459, 0.0771], ["O", 0.5681, 0.0829, 0.1718], ["O", 0.4445, 0.0318, 0.8595], ["O", 0.059, 0.574, 0.801], ["O", 0.0549, 0.2599, 0.501], ["O", 0.6312, 0.701, 0.5203], ["O", 0.927, 0.5452, 0.1317], ["O", 0.5154, 0.3841, 0.959], ["O", 0.5405, 0.6037, 0.2498], ["O", 0.0405, 0.5544, 0.3745], ["O", 0.238, 0.9373, 0.9247], ["Mg", 0.1891, 0.4682, 0.6962], ["Sc", 0.0759, 0.2383, 0.1436], ["O", 0.8934, 0.9868, 0.0128], ["Mg", 0.3118, 0.3724, 0.1928], ["Mg", 0.346, 0.3545, 0.9548], ["Sc", 0.3576, 0.627, 0.2253], ["Sc", 0.4379, 0.1721, 0.7383], ["Sc", 0.3821, 0.148, 0.2581], ["O", 0.3668, 0.663, 0.4102], ["Sc", 0.2806, 0.7912, 0.509], ["O", 0.0937, 0.8759, 0.1099], ["Mg", 0.0812, 0.9683, 0.6414], ["Sc", 0.8379, 0.3711, 0.1854], ["O", 0.2935, 0.4168, 0.5585], ["O", 0.9493, 0.0517, 0.5578], ["Sc", 0.3202, 0.091, 0.9837], ["Mg", 0.6413, 0.67, 0.7951], ["Mg", 0.7729, 0.8585, 0.3349], ["O", 0.0512, 0.3464, 0.7548], ["Sc", 0.9097, 0.4914, 0.7391], ["O", 0.248, 0.506, 0.2768], ["O", 0.2851, 0.4732, 0.8413], ["O", 0.9668, 0.2962, 0.2885], ["Sc", 0.7653, 0.057, 0.6123], ["O", 0.5276, 0.5426, 0.7465], ["Mg", 0.961, 0.4052, 0.4303], ["O", 0.5832, 0.6452, 0.9665], ["O", 0.6154, 0.8316, 0.2464], ["Mg", 0.3517, 0.8818, 0.7989], ["Mg", 0.4704, 0.4371, 0.6088], ["Mg", 0.6117, 0.4051, 0.8226], ["Sc", 0.5322, 0.7298, 0.3788], ["Mg", 0.1356, 0.2289, 0.8551], ["Mg", 0.6757, 0.76, 0.0765], ["O", 0.6883, 0.181, 0.9763], ["O", 0.8148, 0.7073, 0.9715], ["Sc", 0.1228, 0.7341, 0.748], ["Mg", 0.1554, 0.5197, 0.9492], ["Mg", 0.888, 0.6228, 0.2918], ["O", 0.2831, 0.7221, 0.8598], ["O", 0.3806, 0.2337, 0.0845], ["Sc", 0.956, 0.1412, 0.3927], ["O", 0.1524, 0.8194, 0.3932], ["O", 0.8789, 0.7851, 0.2079], ["O", 0.8613, 0.7099, 0.4453], ["O", 0.7678, 0.1814, 0.4776], ["O", 0.3049, 0.0223, 0.3783], ["O", 0.3304, 0.0146, 0.1484], ["O", 0.7029, 0.4416, 0.0924], ["O", 0.0161, 0.8184, 0.8801], ["O", 0.5064, 0.1544, 0.3961], ["Sc", 0.4239, 0.0487, 0.5041], ["Sc", 0.8349, 0.7907, 0.6038], ["O", 0.5568, 0.3006, 0.6955], ["Sc", 0.235, 0.7891, 0.0293], ["Sc", 0.9783, 0.2125, 0.6585], ["Sc", 0.5711, 0.2645, 0.0934], ["O", 0.0579, 0.0623, 0.2678], ["O", 0.0585, 0.0891, 0.7743], ["Sc", 0.5847, 0.8576, 0.6065], ["Sc", 0.973, 0.7285, 0.0609], ["O", 0.3294, 0.1589, 0.5998], ["O", 0.7893, 0.4311, 0.8541], ["O", 0.1808, 0.6437, 0.5848], ["O", 0.6612, 0.9093, 0.989], ["O", 0.4883, 0.3796, 0.214], ["O", 0.132, 0.6446, 0.0682], ["O", 0.8085, 0.0258, 0.2636], ["O", 0.5657, 0.0385, 0.6453], ["O", 0.2486, 0.2532, 0.3015], ["Mg", 0.8051, 0.5366, 0.9954], ["Mg", 0.835, 0.8638, 0.892], ["O", 0.5206, 0.806, 0.7641], ["O", 0.7909, 0.4867, 0.3445], ["Sc", 0.5438, 0.5158, 0.0882], ["O", 0.6111, 0.4366, 0.4993], ["Mg", 0.4813, 0.9219, 0.1679], ["O", 0.3679, 0.5558, 0.0544], ["Mg", 0.0419, 0.7056, 0.4724], ["Mg", 0.0967, 0.5188, 0.1962], ["Sc", 0.1994, 0.9391, 0.2648], ["Mg", 0.2359, 0.5388, 0.4454], ["O", 0.1368, 0.1386, 0.008], ["O", 0.7935, 0.6347, 0.6902], ["O", 0.3447, 0.7955, 0.1716], ["O", 0.0055, 0.8065, 0.6256], ["Mg", 0.2364, 0.2629, 0.4823], ["Sc", 0.4106, 0.5978, 0.8749], ["O", 0.7331, 0.9171, 0.4997], ["Sc", 0.0645, 0.9864, 0.9373], ["Mg", 0.7053, 0.3069, 0.5887], ["Sc", 0.7445, 0.5565, 0.5112]]}, "structure_after_r2scan": {"lattice_angstrom": [[11.211, -0.038, 0.06], [-0.038, 11.524, 0.133], [0.06, 0.133, 11.015]], "sites_fractional": [["Mg", 0.9405, 0.9529, 0.181], ["O", 0.7545, 0.8966, 0.7443], ["Mg", 0.5922, 0.9473, 0.8345], ["O", 0.1685, 0.3836, 0.0754], ["O", 0.3104, 0.2287, 0.8535], ["O", 0.4552, 0.864, 0.4872], ["O", 0.9246, 0.2782, 0.0504], ["Mg", 0.6268, 0.4211, 0.3176], ["O", 0.857, 0.4226, 0.5884], ["Mg", 0.8212, 0.2585, 0.9047], ["O", 0.7044, 0.2656, 0.2417], ["Sc", 0.6679, 0.1223, 0.3331], ["O", 0.8087, 0.1987, 0.7251], ["O", 0.239, 0.89, 0.6532], ["Sc", 0.7224, 0.0377, 0.0764], ["O", 0.5627, 0.0795, 0.1752], ["O", 0.4445, 0.0324, 0.8592], ["O", 0.0621, 0.5762, 0.8069], ["O", 0.054, 0.2668, 0.504], ["O", 0.6263, 0.6986, 0.5158], ["O", 0.9382, 0.549, 0.1296], ["O", 0.5248, 0.373, 0.9623], ["O", 0.5238, 0.6009, 0.2428], ["O", 0.046, 0.5576, 0.3789], ["O", 0.2347, 0.9472, 0.9134], ["Mg", 0.188, 0.4737, 0.697], ["Sc", 0.076, 0.24, 0.1436], ["O", 0.8858, 0.983, 0.0076], ["Mg", 0.3181, 0.3624, 0.2034], ["Mg", 0.3501, 0.3598, 0.956], ["Sc", 0.3426, 0.629, 0.2018], ["Sc", 0.4421, 0.1756, 0.7417], ["Sc", 0.382, 0.1294, 0.261], ["O", 0.3445, 0.6868, 0.3828], ["Sc", 0.2737, 0.8139, 0.4894], ["O", 0.0918, 0.8846, 0.1121], ["Mg", 0.0827, 0.9737, 0.6409], ["Sc", 0.8421, 0.3699, 0.1836], ["O", 0.2927, 0.425, 0.5569], ["O", 0.9511, 0.0591, 0.56], ["Sc", 0.3184, 0.0912, 0.9839], ["Mg", 0.6401, 0.6673, 0.7877], ["Mg", 0.7687, 0.852, 0.3353], ["O", 0.0503, 0.3496, 0.7567], ["Sc", 0.913, 0.4902, 0.7455], ["O", 0.2555, 0.4963, 0.2793], ["O", 0.2914, 0.4791, 0.8348], ["O", 0.9758, 0.3088, 0.2891], ["Sc", 0.7659, 0.0547, 0.6168], ["O", 0.5283, 0.5421, 0.7404], ["Mg", 0.9599, 0.4122, 0.434], ["O", 0.5864, 0.6329, 0.9593], ["O", 0.6153, 0.823, 0.2463], ["Mg", 0.3507, 0.8857, 0.7921], ["Mg", 0.4692, 0.4358, 0.6079], ["Mg", 0.6138, 0.4098, 0.8206], ["Sc", 0.5221, 0.7245, 0.3699], ["Mg", 0.1378, 0.2348, 0.859], ["Mg", 0.6588, 0.7503, 0.0753], ["O", 0.6886, 0.1768, 0.9796], ["O", 0.8143, 0.7139, 0.9848], ["Sc", 0.1251, 0.7343, 0.7467], ["Mg", 0.1736, 0.5298, 0.9597], ["Mg", 0.8925, 0.6211, 0.2946], ["O", 0.2795, 0.7273, 0.8571], ["O", 0.3801, 0.2245, 0.0908], ["Sc", 0.9533, 0.1541, 0.3985], ["O", 0.1309, 0.8297, 0.3844], ["O", 0.8887, 0.784, 0.2171], ["O", 0.8607, 0.702, 0.4523], ["O", 0.7696, 0.1799, 0.4762], ["O", 0.295, 0.002, 0.3927], ["O", 0.3253, 0.9984, 0.1508], ["O", 0.7079, 0.4616, 0.1149], ["O", 0.0236, 0.8175, 0.8884], ["O", 0.5028, 0.1395, 0.399], ["Sc", 0.4173, 0.0426, 0.5158], ["Sc", 0.8367, 0.7895, 0.6074], ["O", 0.5596, 0.3026, 0.6969], ["Sc", 0.2362, 0.8056, 0.0234], ["Sc", 0.9785, 0.2148, 0.6637], ["Sc", 0.5682, 0.2542, 0.0962], ["O", 0.0423, 0.0735, 0.264], ["O", 0.0613, 0.0944, 0.7759], ["Sc", 0.5859, 0.8535, 0.5988], ["Sc", 0.9806, 0.7277, 0.07], ["O", 0.332, 0.1653, 0.602], ["O", 0.7901, 0.4316, 0.8629], ["O", 0.18, 0.6539, 0.5825], ["O", 0.632, 0.9063, 0.0035], ["O", 0.4948, 0.371, 0.216], ["O", 0.1534, 0.6521, 0.0885], ["O", 0.7954, 0.0167, 0.2572], ["O", 0.5681, 0.0324, 0.6446], ["O", 0.2528, 0.2377, 0.3084], ["Mg", 0.8038, 0.5461, 0.9994], ["Mg", 0.8453, 0.8563, 0.8919], ["O", 0.5179, 0.8021, 0.7633], ["O", 0.7996, 0.4842, 0.3503], ["Sc", 0.5408, 0.5056, 0.0883], ["O", 0.6113, 0.4362, 0.4967], ["Mg", 0.492, 0.9161, 0.1409], ["O", 0.3655, 0.5329, 0.0436], ["Mg", 0.0407, 0.7075, 0.473], ["Mg", 0.1, 0.51, 0.2042], ["Sc", 0.1773, 0.9561, 0.2669], ["Mg", 0.2356, 0.5506, 0.4432], ["O", 0.1365, 0.1369, 0.0112], ["O", 0.7943, 0.6335, 0.6954], ["O", 0.3851, 0.7805, 0.1104], ["O", 0.0056, 0.8142, 0.6286], ["Mg", 0.2386, 0.2719, 0.4864], ["Sc", 0.412, 0.6064, 0.8687], ["O", 0.7407, 0.9149, 0.5026], ["Sc", 0.0621, 0.9916, 0.9371], ["Mg", 0.7074, 0.3059, 0.5871], ["Sc", 0.7425, 0.5576, 0.5154]]}, "run_times": ["r²SCAN and HSE06 on the channel in our DFT code, 2 runs (3 to 12 atoms): 22 to 28 s each on 16 vCPUs (AMD EPYC, Intel Xeon).", "melt, quench and vibrations of the glass with PET-MAD, 6 runs (117 atoms): 1,901 to 2,045 s each on 4 vCPUs (AMD EPYC).", "r²SCAN relaxation of the glass in our DFT code, 6 runs (117 atoms): 92 to 457 s each on 16 vCPUs (AMD EPYC, Intel Xeon).", "levels of the glass in our DFT code, once with HSE06 and twice with dielectric-dependent PBE0, 6 runs (117 atoms): 309 to 605 s each on 16 vCPUs (AMD EPYC, Intel Xeon).", "melt and quench of the film with PET-MAD, 16 runs (138 atoms): 1,009 to 2,768 s each on 4 vCPUs (AMD EPYC, Intel Xeon).", "relaxation of the sheet on the film with PET-MAD and D3, 16 runs (174 atoms): 418 to 771 s each on 4 vCPUs (AMD EPYC).", "r²SCAN+rVV10 relaxation of the stack in our DFT code, 16 runs (174 atoms): 67 to 212 s each on 16 vCPUs (AMD EPYC, Intel Xeon)."]}